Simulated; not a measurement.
{"series": "Grain boundaries in Ni (fcc): symmetric tilt about [11-2]", "what_changes": "the tilt angle, which is 0° on (1-10)", "about": "These values are gathered from the members' own records, and the series may have further members that aren't given here. A pair of members is compared in the methods that have both. The methods disagree on it if two put it in opposite orders, each by more than any stated margin, and it's otherwise too close to tell if one is within that margin. Signs are counted likewise. A percentage is null where the mean size is within the margin. Agreement between methods doesn't show that they're right.", "quantities": [{"quantity": "the boundary's energy, in J/m²", "methods_and_checks": ["DFT at 0 K in the DFT code, on the lowest form that a search with potentials found, but for any that was set aside. The parted faces keep the boundary's repeat, with no larger reconstruction, and may keep part of the boundary. This sort missed its lab check, of clean boundaries in metals. The median of three of our higher-energy boundaries stood for a polycrystal. The energies were measured hot, and ours are at 0 K. Works of separation are unchecked."], "members": [{"member": "23.1°, Σ75 (7-51)[11-2] symmetric tilt boundary"}, {"member": "44.4°, Σ21 (4-21)[11-2] symmetric tilt boundary"}, {"member": "63.0°, Σ11 (113)[1-10] symmetric tilt boundary"}, {"member": "85.1°, Σ59 (7-13)[11-2] symmetric tilt boundary"}, {"member": "101.5°, Σ5 (210)[001] symmetric tilt boundary"}, {"member": "122.9°, Σ35 (513)[11-2] symmetric tilt boundary"}, {"member": "135.6°, Σ7 (321)[-111] symmetric tilt boundary"}, {"member": "143.8°, Σ83 (735)[11-2] symmetric tilt boundary"}, {"member": "180.0°, Σ3 (111)[1-10] symmetric tilt boundary"}]}, {"quantity": "the work of separation, in J/m²", "methods_and_checks": ["DFT at 0 K in the DFT code, on the lowest form that a search with potentials found, but for any that was set aside. The parted faces keep the boundary's repeat, with no larger reconstruction, and may keep part of the boundary. This sort missed its lab check, of clean boundaries in metals. The median of three of our higher-energy boundaries stood for a polycrystal. The energies were measured hot, and ours are at 0 K. Works of separation are unchecked."], "members": [{"member": "23.1°, Σ75 (7-51)[11-2] symmetric tilt boundary"}, {"member": "44.4°, Σ21 (4-21)[11-2] symmetric tilt boundary"}, {"member": "63.0°, Σ11 (113)[1-10] symmetric tilt boundary"}, {"member": "85.1°, Σ59 (7-13)[11-2] symmetric tilt boundary"}, {"member": "101.5°, Σ5 (210)[001] symmetric tilt boundary"}, {"member": "122.9°, Σ35 (513)[11-2] symmetric tilt boundary"}, {"member": "135.6°, Σ7 (321)[-111] symmetric tilt boundary"}, {"member": "143.8°, Σ83 (735)[11-2] symmetric tilt boundary"}, {"member": "180.0°, Σ3 (111)[1-10] symmetric tilt boundary"}]}, {"quantity": "the excess volume, in Å³/Å²", "methods_and_checks": ["DFT at 0 K in the DFT code, on the lowest form that a search with potentials found, but for any that was set aside. The parted faces keep the boundary's repeat, with no larger reconstruction, and may keep part of the boundary. This sort missed its lab check, of clean boundaries in metals. The median of three of our higher-energy boundaries stood for a polycrystal. The energies were measured hot, and ours are at 0 K. Works of separation are unchecked."], "members": [{"member": "23.1°, Σ75 (7-51)[11-2] symmetric tilt boundary"}, {"member": "44.4°, Σ21 (4-21)[11-2] symmetric tilt boundary"}, {"member": "63.0°, Σ11 (113)[1-10] symmetric tilt boundary"}, {"member": "85.1°, Σ59 (7-13)[11-2] symmetric tilt boundary"}, {"member": "101.5°, Σ5 (210)[001] symmetric tilt boundary"}, {"member": "122.9°, Σ35 (513)[11-2] symmetric tilt boundary"}, {"member": "135.6°, Σ7 (321)[-111] symmetric tilt boundary"}, {"member": "143.8°, Σ83 (735)[11-2] symmetric tilt boundary"}, {"member": "180.0°, Σ3 (111)[1-10] symmetric tilt boundary"}]}]}